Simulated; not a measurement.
{"formula": "BaSrLa2Ir", "space_group": "P4/mmm", "property": "relaxed structure and formation energy", "method": {"name": "r²SCAN", "program": "our DFT code", "known_error": "On alloys and other crystals with few anions or none in our tests, it missed measured formation enthalpies by 0.05 eV per atom and volumes by 1.5% on average. Its competing phases and elements may have used any of our builds. Put on one zero, their energies agreed within 0.13 meV per atom in nine of ten, but about one magnetic run in fifty ended in another state."}, "notes": ["A learned potential took the relaxation's first steps, and DFT finished it. No distortion of lower symmetry was looked for, except any that an order of spins or orbitals brings, so the crystal may be unstable against one.", "The values with spin–orbit coupling rest on a further run, with no atom moved. All the others leave it out. In our tests on six compounds, our DFT code and VASP differed by 0.01 eV per atom on average in the coupling's effect on the formation energy.", "The hull is built from a list of measured and predicted phases of these elements, in the same method. Most of those were relaxed by a learned potential and then loosely by DFT, which in a few left the potential's cell as it was.", "In our tests the cohesive energies of 22 transition metals missed by 0.4 eV per atom on average, and a compound carries its elements' errors in proportion.", "The states at the Fermi level are averaged over about 0.1 eV.", "Our list of phases has no other structure of this formula, so none was compared."], "values": {"formation_energy_eV_per_atom": -0.32, "energy_above_hull_meV_per_atom": 96, "cohesive_energy_eV_per_atom": 4.08, "band_gap_eV": 0.0, "states_at_fermi_level_per_eV_per_atom": 0.81, "unenhanced_sommerfeld_coefficient_mJ_per_K2_per_mol_of_atoms": 1.91, "density_g_per_cm3": 5.65, "volume_Å3_per_atom": 40.82, "magnetic_order": "none", "formation_energy_with_spin_orbit_eV_per_atom": -0.302, "band_gap_with_spin_orbit_eV": 0.0, "states_at_fermi_level_with_spin_orbit_per_eV_per_atom": 0.82, "dimensions_of_bonding": 3, "is_polar": false, "nearest_neighbours_Å": {"La–Ir": 2.84, "Sr–Ir": 3.16, "Ba–Sr": 4.02}, "neighbours": {"Ba": "4 Sr at 4.02 Å and 8 La at 4.25 Å [cuboctahedron]", "Sr": "2 Ir at 3.16 Å (180° apart) and 4 Ba at 4.02 Å", "La": "2 Ir at 2.84 Å (180° apart), 4 La at 4.02 Å, 4 Ba at 4.25 Å and 4 Sr at 4.25 Å", "Ir": "4 La at 2.84 Å and 2 Sr at 3.16 Å"}, "lowest_mixture_of_other_formulas": [{"formula": "La2Ir", "space_group": "Pnma", "share_of_atoms": 0.6, "formation_energy_eV_per_atom": -0.685, "structure_is_from": "Alexandria"}, {"formula": "Ba13Sr2", "space_group": "P-1", "share_of_atoms": 0.219, "formation_energy_eV_per_atom": -0.022, "structure_is_from": "Alexandria"}, {"formula": "BaSr17", "space_group": "C2/m", "share_of_atoms": 0.181, "formation_energy_eV_per_atom": -0.006, "structure_is_by_analogy": true}], "energy_above_that_mixture_meV_per_atom": 96}, "structure": {"cell": {"a": 5.683, "c": 6.32}, "sites": [["Ba", "1a", 0, 0, 0], ["Sr", "1c", 0.5, 0.5, 0], ["La", "2e", 0, 0.5, 0.5], ["Ir", "1d", 0.5, 0.5, 0.5]], "relaxed_in": "r²SCAN", "before_relaxation": {"source": "a calculated one from the Alexandria database", "space_group": "P4/mmm", "cell": {"a": 5.7, "c": 6.279}, "sites": [["Ba", "1a", 0, 0, 0], ["Sr", "1c", 0.5, 0.5, 0], ["La", "2e", 0, 0.5, 0.5], ["Ir", "1d", 0.5, 0.5, 0.5]]}}, "notes_on_the_results": {"notes": ["The formation energy is relative to bcc Ba, fcc Sr (ferromagnetic in r²SCAN, unlike the real metal; the moments lower that metal by about 8 meV per Sr atom), double hcp La and fcc Ir.", "No lower state came from starting with parallel spins."]}, "run_times": {"relaxation_and_ground_state": ["The learned potential PET-MAD, first guess at the structure, which DFT may not use (5 atoms): 13 s on 4 vCPUs (AMD EPYC).", "Our DFT code, r²SCAN single point, 4 runs (5 atoms): from 10 s (150 k-points, light settings) to 21 s (48 k-points, spin-polarised) on 4 vCPUs (Intel Xeon), summing to 64 s.", "Our DFT code, r²SCAN relaxation (5 atoms, 192 k-points, 5 steps): 39 s on 4 vCPUs (Intel Xeon).", "Our DFT code, r²SCAN relaxation (5 atoms, 432 k-points, 5 steps): 7 s on 16 vCPUs (AMD EPYC).", "Our DFT code, r²SCAN single point with band energies (5 atoms, 200 k-points, bands at 125 k-points): 21 s on 4 vCPUs (Intel Xeon).", "Our DFT code, r²SCAN single point with density of states (5 atoms, 5×5×5 k-mesh, 10×10×10 k-mesh for the density of states): 17 s on 4 vCPUs (Intel Xeon).", "Our DFT code, r²SCAN+SOC single point with density of states (5 atoms, 5×5×5 k-mesh, 10×10×10 k-mesh for the density of states): 35 s on 16 vCPUs (Intel Xeon).", "Together these used 21 vCPU-minutes."]}}